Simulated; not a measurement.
{"material": "amorphous Sb₁₇Te₈₃", "family": "selector and phase-change alloys", "design": {"base": "Te", "second": "Sb", "second_percent": 17, "third": null, "third_percent": 0, "fourth": null, "fourth_percent": 0}, "nominal_atomic_percent": {"Sb": 17.0, "Te": 83.0}, "method": "One cell of this glass. A learned potential (a NEP) made a melt of about 100 atoms at 1400 K. The DFT code then cooled it on r²SCAN+rVV10's own forces, from 1200 to 300 K at 14 K/ps under 0.3 GPa, at Γ, with large-core PAW datasets, a cutoff of 300 eV, a smearing of 0.15 eV, steps of 12 fs and a loose convergence of the electrons. It then relaxed the atoms and the volume at 0 K, with its usual datasets. One cell's values scatter about the glass's. The load was chosen to bring six trial glasses near their measured densities when a learned potential cooled them. So fast a quench leaves more disorder than a real glass has, and the composition may really crystallise or unmix. The DFT code calculated the cells in r²SCAN+rVV10 at Γ, without spin. A cell counts as relaxed if no force is over 0.15 eV/Å. A learned potential proposes how the ions follow a strain or a field, and directions in which it slides are pinned. That can leave one cell's modulus a fifth too high. The moduli are Voigt's averages, an upper bound. Neighbours are counted within 0.4 Å of the sum of their covalent radii but not across four-membered rings, and their means are over the atoms. The mean bond length averages each kind of bond's median. The formation energy is from the elements' crystals, in the same build and at the same cutoff but on their own k-meshes, with no correction. The electrons' responses are plain r²SCAN's. ε∞ and the Born charges are by perturbation theory, on a shifted 2×2×2 mesh. The spectrum is the DFT code's, of independent electrons on a 2×2×2 mesh, with the empty bands raised by HSE06's shift. Tauc's line is fitted where α is 100,000 to 400,000 per cm. The index is at 1550 nm, from that spectrum alone. The index leaves out the defects' absorption, below the Tauc gap or under 0.25 eV in r²SCAN. From that cut up to the foot of the range of Tauc's fit, or to 0.2 eV above the cut if that is higher, ε₂ is capped by a curve of Tauc's form, (1 − cut/E)², which is scaled to meet the spectrum there, so that ε₂ falls to zero with no step. That shape is a choice. The cut, and the share of ε₂ that the cap keeps, are the whole glass's. A nearly gapless cell's index can be a fifth from the others'. In plain r²SCAN this cell's gap is 0.74 eV at Γ, but 0.54 eV on the spectrum's mesh, so a gap at Γ overstates its band gap.", "check_against_measurements": "None of these values has been checked against measurements.", "atoms_in_the_cell": {"Sb": 16, "Te": 81}, "density_g_per_cm3": 5.713, "youngs_modulus_gpa": null, "mean_coordination": 2.351, "mean_bond_length_angstrom": 2.845, "formation_energy_ev_per_atom": 0.077, "static_dielectric_constant": 36.365, "refractive_index": 4.65, "tauc_gap_ev": 0.738, "bulk_modulus_gpa": null, "shear_modulus_gpa": null, "electronic_dielectric_constant": 18.16, "hse06_gap_between_levels_at_gamma_ev": 1.061, "failures": [], "structure_relaxed_by_dft": {"cubic_cell_side_angstrom": 15.284, "positions_angstrom": {"Sb": [[0.379, 8.764, 8.983], [8.877, 2.113, 11.002], [12.122, 1.112, 14.819], [4.925, 12.421, 3.207], [6.963, 9.609, 2.346], [1.05, 4.362, 4.031], [10.067, 0.251, 2.803], [6.131, 2.19, 2.833], [5.033, 4.122, 11.258], [11.542, 7.334, 9.142], [3.652, 7.807, 13.367], [9.351, 11.366, 9.668], [5.57, 5.18, 8.146], [1.059, 0.998, 13.927], [1.35, 15.188, 10.397], [14.65, 2.72, 12.151]], "Te": [[9.404, 11.225, 1.869], [14.138, 9.055, 5.861], [7.372, 14.959, 10.843], [12.476, 7.818, 2.066], [7.612, 1.514, 14.397], [0.37, 1.935, 5.303], [8.524, 11.651, 5.734], [13.477, 13.852, 14.685], [10.891, 12.664, 11.628], [11.057, 10.608, 4.016], [4.324, 14.611, 0.854], [14.84, 8.842, 0.196], [8.844, 5.677, 8.896], [10.072, 7.228, 3.551], [6.176, 0.864, 5.314], [11.474, 10.897, 7.837], [4.866, 3.182, 13.946], [5.07, 1.31, 8.815], [12.522, 12.983, 3.669], [3.609, 1.052, 12.626], [6.191, 13.159, 14.486], [1.731, 2.977, 0.565], [13.061, 5.855, 10.941], [0.718, 12.104, 7.395], [3.262, 14.551, 8.418], [9.731, 14.892, 15.042], [15.0, 6.03, 8.912], [8.886, 2.879, 2.919], [9.344, 11.208, 13.373], [6.199, 8.442, 5.359], [0.947, 2.623, 9.823], [14.516, 13.9, 8.954], [10.805, 4.292, 12.643], [10.91, 8.927, 13.355], [1.208, 8.316, 4.427], [3.381, 14.188, 4.846], [4.558, 10.742, 5.615], [12.491, 14.383, 6.038], [0.53, 5.296, 13.649], [13.144, 9.834, 9.858], [12.235, 10.176, 0.437], [9.532, 8.441, 10.743], [7.144, 5.322, 5.614], [1.779, 6.064, 6.152], [3.746, 3.255, 7.164], [11.243, 1.488, 9.6], [8.26, 2.996, 8.344], [7.328, 14.162, 3.753], [3.333, 12.022, 12.37], [12.978, 0.341, 11.456], [5.267, 4.744, 3.67], [9.35, 3.664, 15.016], [13.991, 4.315, 0.336], [2.795, 5.855, 11.522], [5.946, 6.444, 14.326], [4.728, 11.427, 10.031], [13.762, 2.776, 7.177], [5.955, 10.448, 14.959], [6.328, 12.591, 7.261], [3.998, 7.584, 8.295], [0.663, 11.542, 11.893], [0.821, 13.063, 4.778], [2.281, 6.666, 0.424], [8.55, 14.091, 8.501], [2.972, 10.664, 1.282], [8.505, 9.083, 6.847], [5.461, 8.771, 10.406], [11.638, 3.189, 5.459], [2.475, 1.155, 2.64], [12.708, 6.647, 5.896], [1.951, 13.308, 15.254], [12.758, 1.383, 2.324], [15.18, 14.745, 1.545], [8.206, 7.221, 1.504], [13.627, 5.32, 3.601], [0.334, 10.527, 2.323], [10.253, 0.725, 5.852], [7.116, 5.945, 11.839], [11.748, 5.911, 14.85], [0.444, 8.785, 11.89], [3.902, 8.148, 2.424]]}}, "notes_on_the_results": {"why_null": "Values of youngs_modulus_gpa, bulk_modulus_gpa and shear_modulus_gpa that aren't known to be sound are left out."}, "run_times": ["melt and quench on a learned NEP in LAMMPS, and an anneal on PET-MAD-S 1.6, of which only 4 hot melts are used here, 6 runs (97 to 104 atoms): 855 to 1,408 s each on 4 vCPUs (AMD EPYC).", "r²SCAN+rVV10 dynamics in the DFT code, for one of a quench's four stages, 16 runs (97 to 104 atoms): 2,327 to 5,520 s each on 16 vCPUs (AMD EPYC, Intel Xeon).", "r²SCAN+rVV10 relaxation, 4 runs (97 to 104 atoms): 147 to 753 s each on 8 vCPUs (Intel Xeon).", "r²SCAN+rVV10 elastic constants in the DFT code, with the ions' moves proposed by the learned potential PET-MAD-S 1.6, 4 runs (97 to 104 atoms): 186 to 306 s each on 16 vCPUs (Intel Xeon).", "r²SCAN optical spectrum and HSE06 levels in the DFT code, 4 runs (97 to 104 atoms): 165 to 238 s each on 16 vCPUs (AMD EPYC, Intel Xeon).", "r²SCAN response to a field in the DFT code, 2 runs (97 to 104 atoms): 1,164 to 1,264 s each on 16 vCPUs (AMD EPYC, Intel Xeon).", "r²SCAN+rVV10 force constants in the DFT code, along moves proposed by the learned potential PET-MAD-S 1.6, 2 runs (97 to 104 atoms): 134 to 149 s each on 16 vCPUs (AMD EPYC, Intel Xeon)."]}